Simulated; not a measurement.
{"film": "amorphous Al₂O₃", "guest": "Co", "charge": "+2", "method": "Plane-wave PAW DFT in our DFT code, at Γ, in fixed periodic cells with one added atom of the guest. Many starts were proposed by a learned potential, and r²SCAN found every structure here, with a cutoff of 330 eV, coarse grids and a held total spin. Energies are single points at those structures, with a free spin and the program's search for lower electronic states, in r²SCAN, r²SCAN+rVV10 and PBEsol at 570 eV, and in HSE06 and DD-PBE0 at 510 eV. (The cutoffs are smooth, and the program's warnings quote their upper ends, 10% higher.) Another method may prefer another site, spin or path than r²SCAN's. DD-PBE0 is PBE0 with 1/ε∞ of exact exchange, here 0.36. A full shell with a wide gap was tested for a magnetic state only in r²SCAN. There is no spin–orbit coupling, and no thermal or zero-point term. A cell's highest filled and lowest empty Kohn–Sham levels are given where they lie at the guest, shifted for its images, which can put them outside the gap.", "cells": "The film is modelled by 6 periodic cells, with no surface, which were chosen from 8 for a low energy and a wide gap. First the learned potential PET-MAD-S 1.6 quenched them from the melt at a median rate of about 60 K/ps, with springs to keep hot anions from pairing. r²SCAN, in an earlier build of our DFT code, then aged each by keeping whichever of over 100 local disturbances lowered it, and r²SCAN+rVV10 relaxed it to zero stress. This record uses 4 of them.", "check_against_measurements": "This film and charge haven't been checked. In the method's main check, which it missed, singly charged ions' barriers in SiO₂ and As₂Se₃ were about a quarter too low. Six looser comparisons were from 56% too low to 31% too high, and four disputed or doubtful measurements were missed by factors of 2 to 9.", "known_errors": "Cells' barriers scatter by a median 21% of their mean. A missed chain leaves a barrier too high, and a missed site too low. Searched twice as hard from another seed, 11 barriers under 2.8 eV moved by a mean of 7% (37% at worst). Higher ones are usually too high: 11 moved by a mean of 12% (39% at worst), mostly downwards. The RPA, at r²SCAN's structures, differed from 113 full shells' barriers by a mean of 4%, and VASP's r²SCAN from 14 barriers by 1%. In cells four times as large, 9 barriers at charge +1 moved by a mean of 1.4%, and 3 other saddles weren't found again. Real films have rarer and deeper traps, and other defects, than a few small cells do.", "film_alone": {"atoms_in_a_cell": {"Al": 44, "O": 66}, "density_g_per_cm3": 3.18, "r²SCAN_permittivity_at_Γ_as_a_median_of_three_cells": {"static": 7.99, "optical": 2.79}, "gap_at_Γ_eV": {"r²SCAN": 4.46, "r²SCAN+rVV10": 4.38, "PBEsol": 3.7, "HSE06": 5.53, "DD-PBE0": 7.41}}, "definitions": "A cell's barrier is the highest top on the lowest chain of hops found that takes the guest from its lowest site to a site at least 10 Å away, and counts from the lowest site. The search, in r²SCAN, pulled the guest from the low sites in many directions, ran elastic bands between some of them, converged the saddles that mattered, and relaxed to both sides of each. The other methods were run only at the first site and r²SCAN's one or two highest tops, so they can miss their own highest. It's that atom's own barrier, with no field and no other defect. The charge is the whole cell's, and the barrier has no correction for its images. The film's strain energy is that of its atoms as they stand, with the guest taken away, over the untouched film. Its lasting change compares the last site with the first, each emptied and relaxed. Two of the film's atoms count as bonded up to 0.33 Å over their covalent radii's sum, unless both are Si, Ge, B or P and they share two or more N, O or C neighbours. A bond is listed as broken or made only if their distance also changes by over 0.5 Å, and a metal's contacts with metals, Si or Ge aren't listed.", "this_charge's_mean_energy_over_the_stablest_at_mid-gap_eV": {"r²SCAN": 0.0, "HSE06": 0.0}, "methods_spread_percent_of_r²SCAN's": 16, "methods_agree_on_the_cells'_order": false, "by_cell": {"cell 1": {"search": "22 paths that a learned potential proposed, 504 pulls and 20 bands met 174 sites and 59 converged saddles, in 17,092 force calls, of which the last 3,936 gained little or nothing. It had gone on from a lower site that was found after it first ended.", "r²SCAN": {"lowest_site": {"film's_bonds_changed": {"broken": {"Al–O": 4}, "made": {"Al–O": 2}}, "guest's_Bader_charge_e": 1.32, "cell's_moment_μB": 3.0, "guest's_Hirshfeld_moment_μB": 2.64, "highest_filled_level": {"over_the_film's_valence_edge_eV": -0.09, "share_on_the_guest": 0.85}, "lowest_empty_level": {"over_the_film's_valence_edge_eV": 2.06, "share_on_the_guest": 0.85}, "film's_strain_energy_eV": 2.82}, "highest_top": {"distance_from_the_lowest_site_Å": 7.6, "film's_bonds_changed_since_then": {"broken": {"Al–O": 4}, "made": {"Al–O": 6}}, "neighbours_Å": "O 1.92, O 2.00, O 2.11, O 2.18, O 2.18", "guest's_Bader_charge_e": 1.24, "cell's_moment_μB": 3.0, "guest's_Hirshfeld_moment_μB": 2.56, "highest_filled_level": {"over_the_film's_valence_edge_eV": -0.25, "share_on_the_guest": 0.79}, "lowest_empty_level": {"over_the_film's_valence_edge_eV": 1.97, "share_on_the_guest": 0.84}, "film's_strain_energy_eV": 4.19}, "hops": [{"top_eV": 1.21, "top_is": "the highest point of a pull or a band, as no saddle converged", "neighbours_at_the_top_Å": "O 1.97, O 2.02, O 2.08, O 2.50", "next_site_eV": 0.82, "guest_moves_Å": 3.0, "film's_largest_move_Å": 1.0, "lesser_sites_passed": 4}, {"top_eV": 1.39, "neighbours_at_the_top_Å": "O 1.95, O 1.96, O 2.02", "next_site_eV": 1.01, "neighbours_there_Å": "O 1.99, O 2.14, O 2.14, O 2.21, O 2.30, O 2.44", "guest_moves_Å": 3.4, "film's_largest_move_Å": 0.6, "lesser_sites_passed": 1}, {"top_eV": 2.3, "neighbours_at_the_top_Å": "O 1.89, O 1.95, O 2.18, O 2.38", "next_site_eV": 1.69, "neighbours_there_Å": "O 1.92, O 1.92, O 2.12, O 2.36", "guest_moves_Å": 2.2, "film's_largest_move_Å": 1.0}, {"top_eV": 2.43, "neighbours_at_the_top_Å": "O 1.88, O 1.99, O 2.00", "next_site_eV": 1.79, "guest_moves_Å": 2.1, "film's_largest_move_Å": 0.9, "lesser_sites_passed": 3}, {"top_eV": 2.63, "neighbours_at_the_top_Å": "O 1.92, O 2.00, O 2.11, O 2.18, O 2.18", "next_site_eV": 0.54, "guest_moves_Å": 6.5, "film's_largest_move_Å": 0.5, "lesser_sites_passed": 7}, {"top_eV": 1.99, "next_site_eV": 1.48, "neighbours_there_Å": "O 2.00, O 2.07, O 2.12, O 2.12, O 2.27", "guest_moves_Å": 2.2, "film's_largest_move_Å": 0.6}], "film's_bonds_changed_at_the_end": {"broken": {"Al–O": 2}, "made": {"Al–O": 5}}, "lasting_change_in_the_film_eV": -0.25}}, "cell 2": {"search": "10 paths that a learned potential proposed, 606 pulls and 23 bands met 190 sites and 64 converged saddles, in 20,360 force calls, of which the last 4,926 gained little or nothing. It had gone on from a lower site that was found after it first ended.", "r²SCAN": {"lowest_site": {"film's_bonds_changed": {"broken": {"Al–O": 7}, "made": {"Al–O": 9}}, "neighbours_Å": "O 1.97, O 1.99, O 2.00, O 2.12", "guest's_Bader_charge_e": 1.36, "cell's_moment_μB": 3.0, "guest's_Hirshfeld_moment_μB": 2.66, "highest_filled_level": {"over_the_film's_valence_edge_eV": 0.24, "share_on_the_guest": 0.85}, "lowest_empty_level": {"over_the_film's_valence_edge_eV": 2.66, "share_on_the_guest": 0.87}, "film's_strain_energy_eV": 2.71, "atoms_within_3.6_Å_of_the_guest_xyz": "O 0.21 -0.73 1.81; O 1.08 -1.38 -0.95; O 0.37 1.95 -0.32; O -1.88 0.42 -0.88; O 0.42 0.52 -2.64; Al -1.36 0.33 -2.68; Al 1.62 -0.74 -2.50; O -2.50 -0.72 1.72; Al 2.02 2.37 0.19; Al 0.50 2.30 -2.12; Al 0.66 -3.04 -0.63; O -0.82 -3.07 0.34; Al -3.20 -0.47 0.01; O 1.74 2.08 1.95; Al 0.84 1.01 3.09; Al -2.12 2.43 -0.94; Al -1.27 -1.04 3.01; O 3.29 1.08 -0.05; Al 1.42 -1.73 2.69; O -1.22 2.19 -2.55"}, "highest_top": {"distance_from_the_lowest_site_Å": 9.9, "film's_bonds_changed_since_then": {"broken": {"Al–O": 10}, "made": {"Al–O": 7}}, "guest's_Bader_charge_e": 1.3, "cell's_moment_μB": 3.0, "guest's_Hirshfeld_moment_μB": 2.63, "lowest_empty_level": {"over_the_film's_valence_edge_eV": 0.92, "share_on_the_guest": 0.86}, "film's_strain_energy_eV": 2.59}, "hops": [{"top_eV": 1.44, "next_site_eV": 0.96, "neighbours_there_Å": "O 2.02, O 2.05, O 2.13, O 2.16, O 2.38, O 2.43", "guest_moves_Å": 1.6, "film's_largest_move_Å": 1.8, "lesser_sites_passed": 3}, {"top_eV": 2.57, "neighbours_at_the_top_Å": "O 1.79, O 1.97, O 2.01, Al 2.42", "next_site_eV": 0.24, "neighbours_there_Å": "O 1.96, O 1.98, O 2.02, O 2.18, O 2.20", "guest_moves_Å": 3.9, "film's_largest_move_Å": 0.7, "lesser_sites_passed": 2}, {"top_eV": 1.83, "top_is": "the highest point of a pull or a band, as no saddle converged", "neighbours_at_the_top_Å": "O 1.87, O 1.92, O 2.25, O 2.37, O 2.38", "next_site_eV": 1.26, "neighbours_there_Å": "O 1.94, O 1.98, O 2.17, O 2.18, O 2.22", "guest_moves_Å": 1.6, "film's_largest_move_Å": 0.9}, {"top_eV": 1.86, "neighbours_at_the_top_Å": "O 1.98, O 2.00, O 2.10, O 2.12, O 2.20", "next_site_eV": 1.3, "neighbours_there_Å": "O 2.00, O 2.03, O 2.07, O 2.08, O 2.20", "guest_moves_Å": 0.1, "film's_largest_move_Å": 1.6}, {"top_eV": 2.62, "neighbours_at_the_top_Å": "O 1.95, O 2.07, O 2.08, O 2.20, O 2.27, Al 2.43", "next_site_eV": 1.56, "neighbours_there_Å": "O 1.96, O 1.97, O 2.02, O 2.38, O 2.38", "guest_moves_Å": 5.4, "film's_largest_move_Å": 0.9, "lesser_sites_passed": 5}, {"top_eV": 2.98, "next_site_eV": 2.69, "neighbours_there_Å": "O 1.96, O 2.03, O 2.05, O 2.14, O 2.47", "guest_moves_Å": 2.9, "film's_largest_move_Å": 0.6, "lesser_sites_passed": 2}], "film's_bonds_changed_at_the_end": {"broken": {"Al–O": 10}, "made": {"Al–O": 7}}, "lasting_change_in_the_film_eV": -0.66}}, "cell 3": {"search": "23 paths that a learned potential proposed, 554 pulls and 26 bands met 172 sites and 74 converged saddles, in 19,078 force calls, of which the last 5,517 gained little or nothing. It had gone on from a lower site that was found after it first ended.", "r²SCAN": {"lowest_site": {"film's_bonds_changed": {"broken": {"Al–O": 8}, "made": {"Al–O": 11}}, "neighbours_Å": "O 1.96, O 1.98, O 2.03, O 2.18, O 2.40", "guest's_Bader_charge_e": 1.33, "cell's_moment_μB": 3.0, "guest's_Hirshfeld_moment_μB": 2.63, "highest_filled_level": {"over_the_film's_valence_edge_eV": 0.42, "share_on_the_guest": 0.87}, "lowest_empty_level": {"over_the_film's_valence_edge_eV": 2.47, "share_on_the_guest": 0.86}, "film's_strain_energy_eV": 2.09, "atoms_within_3.6_Å_of_the_guest_xyz": "O -1.31 -0.89 -1.15; O -0.13 1.71 -0.98; O 1.49 -0.27 1.35; O 1.27 -0.93 -1.51; O -1.15 1.27 1.68; Al -0.27 -1.13 -2.60; Al -0.67 2.71 0.52; O -0.71 -1.39 2.38; Al 1.12 -1.90 1.92; O 0.38 -2.88 0.63; Al -2.84 -1.26 -0.45; Al 1.67 2.47 -1.05; Al -0.83 0.21 3.10; Al 3.13 0.22 0.88; O 1.17 3.01 0.55; Al 1.00 -2.95 -1.04; O 3.06 1.37 -0.44; O -0.44 0.52 -3.40; Al -2.97 1.41 1.21; O -3.52 0.03 0.40"}, "highest_top": {"distance_from_the_lowest_site_Å": 5.1, "film's_bonds_changed_since_then": {"broken": {"Al–O": 7}, "made": {"Al–O": 7}}, "neighbours_Å": "O 1.89, O 1.90, O 1.92", "guest's_Bader_charge_e": 1.21, "cell's_moment_μB": 3.0, "guest's_Hirshfeld_moment_μB": 2.55, "lowest_empty_level": {"over_the_film's_valence_edge_eV": 1.59, "share_on_the_guest": 0.8}, "film's_strain_energy_eV": 3.8}, "hops": [{"top_eV": 1.01, "neighbours_at_the_top_Å": "O 1.86, O 1.95, O 2.02, O 2.07", "next_site_eV": 0.19, "neighbours_there_Å": "O 1.85, O 1.95, O 2.03, O 2.07", "guest_moves_Å": 0.2, "film's_largest_move_Å": 1.4}, {"top_eV": 2.8, "neighbours_at_the_top_Å": "O 1.81, O 1.88, O 2.02, Al 2.75", "next_site_eV": 2.39, "neighbours_there_Å": "O 1.93, O 2.00, O 2.09, O 2.09, O 2.28", "guest_moves_Å": 3.9, "film's_largest_move_Å": 0.9, "lesser_sites_passed": 3}, {"top_eV": 3.66, "neighbours_at_the_top_Å": "O 1.89, O 1.90, O 1.92", "next_site_eV": 2.07, "guest_moves_Å": 3.7, "film's_largest_move_Å": 0.7, "lesser_sites_passed": 1}, {"top_eV": 3.45, "neighbours_at_the_top_Å": "O 1.88, O 1.91, O 1.96, O 2.15, Al 2.33", "next_site_eV": 0.41, "neighbours_there_Å": "O 1.94, O 1.96, O 1.98, O 2.08", "guest_moves_Å": 3.7, "film's_largest_move_Å": 0.6}], "film's_bonds_changed_at_the_end": {"broken": {"Al–O": 6}, "made": {"Al–O": 5}}, "lasting_change_in_the_film_eV": 0.75}}}, "doubts": ["Some of these results are doubtful; see the notes after them."], "notes_on_the_results": {"doubts": ["In cell 3 the guest leaves the film damaged, so a lower way probably exists, which may be a collective one."]}, "run_times": ["further relaxations at one charge, in r²SCAN at the searches' cutoff, in our DFT code, 4 runs (111 atoms): 116 to 156 s each on one H200.", "a stretch of the search for hops, in r²SCAN at the searches' cutoff, in our DFT code, 8 runs (111 atoms): 897 to 2,384 s each on one H200.", "searches for saddles and their ends with a learned potential, and not DFT, 16 runs (111 atoms): 168 to 491 s each on one shared H100.", "saddles from proposed paths, in r²SCAN at the searches' cutoff, in our DFT code, 4 runs (111 atoms): 240 to 622 s each on one H200.", "bands that could complete a lower chain, in r²SCAN at the searches' cutoff, in our DFT code, 5 runs (111 atoms): 50 to 117 s each on one H100.", "relaxations of the film with the guest taken out, in r²SCAN at the searches' cutoff, in our DFT code, 8 runs (110 atoms): 91 to 221 s each on 4 vCPUs (AMD EPYC, AMD EPYC 9755).", "single points in r²SCAN, with the search for lower states, in our DFT code, 19 runs (110 to 111 atoms): 37 to 1,517 s each on 8 vCPUs (AMD EPYC, AMD EPYC 9755, Intel Xeon).", "a stretch of the search for hops, in r²SCAN at the searches' cutoff, in our DFT code, 9 runs (111 atoms): 905 to 3,430 s each on one H100.", "saddles from proposed paths, in r²SCAN at the searches' cutoff, in our DFT code, 4 runs (111 atoms): 137 to 552 s each on one H100.", "single points in r²SCAN, then r²SCAN+rVV10, then PBEsol, with the search for lower states, in our DFT code, 9 runs (111 atoms): 194 to 462 s each on 8 vCPUs (AMD EPYC, AMD EPYC 9755, Intel Xeon).", "single points in HSE06, then DD-PBE0, with the search for lower states, in our DFT code, 5 runs (111 atoms): 31 to 60 s each on one H100.", "single points in HSE06, then DD-PBE0, with the search for lower states, in our DFT code, 4 runs (111 atoms): 29 to 50 s each on one H200."]}